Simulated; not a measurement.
{"formula": "PbSe", "space_group": "Cm", "property": "spin–orbit splittings at the band edges", "method": {"name": "r²SCAN with spin–orbit coupling", "program": "dft", "known_error": "In our tests on 11 semiconductors with no atom heavier than tellurium, r²SCAN's split-off energies were typically 5% under the measured ones (in Carrier and Wei, arXiv:cond-mat/0403409), while its gaps are usually too narrow, and its spin splittings have had only one test against measurement (Sakano et al., arXiv:1205.3005)."}, "notes": ["The bands, and so the gap, were made self-consistent with spin–orbit coupling, with no atom moved.", "Coordinates of k are in the reciprocal axes of the conventional cell.", "The remaining notes are on the crystal's structure and ground state.", "Without spin–orbit coupling, the gap in r²SCAN+rVV10 of a compound of Pb, Bi or Po can be far wider than the real one, as it is in PbTe and Bi₂Te₃.", "With spin–orbit coupling a gap in r²SCAN+rVV10 is usually too narrow, so it needn't be nearer the real one than the gap without."], "structure": {"cell": {"a": 11.742, "b": 4.222, "c": 8.009, "beta": 116.09}, "sites": [["Pb", "2a", 0, 0, 0], ["Pb", "2a", 0.1519, 0, 0.6566], ["Pb", "2a", 0.3314, 0, 0.2956], ["Se", "2a", 0.4095, 0, 0.7272], ["Se", "2a", 0.5954, 0, 0.3771], ["Se", "2a", 0.7672, 0, 0.02]], "relaxed_in": "r²SCAN+rVV10", "starting_structure": "a calculated one from the Alexandria database"}, "values": {"r²SCAN_gap_without_the_coupling_eV": 1.22, "r²SCAN_gap_with_the_coupling_eV": 0.78, "valence_top_at": "near k = (0.67, 0, 0.08)", "conduction_bottom_at": "near k = (0.99, 0.03, 0)", "valence_spin_splitting_meV": 32, "conduction_spin_splitting_meV": 150, "conduction_spin_splitting_coefficient_α_eV_Å": 2.0}, "measured": ["Measured on PbSe (Fm-3m): band gap 0.28 eV (300 K).", "Measured on PbSe (NaCl type, Fm-3m): band gap 0.26 eV (at L).", "Measured on PbSe (phase not stated): band gap 0.27 eV (bulk)."], "ground_state": {"method": "r²SCAN+rVV10", "program": "dft", "energy_above_hull_meV_per_atom": 77, "magnetic_order": "none"}, "notes_on_the_results": {"notes": ["Without the coupling, neither edge is a threefold level that lies clear of the other bands, so no split-off energy is given.", "Spins at the valence edge: the band's two branches lie 32 meV apart. The edge lies 0.179 Å⁻¹ from the zone-boundary point k = (1, 0, 0), where time reversal makes them meet, and 60 meV higher than the band there. That is more than the splitting, so the edge has been moved by something else, and no linear coefficient describes it. Close to that point the band's branches part by 2αk, with α of 0.82 eV Å along [0 1 0], 0.62 roughly along [1 0 2], and next to nothing at right angles to both, which doesn't count as the edge's.", "Spins at the conduction edge: the band's two branches lie 151 meV apart. The edge lies 0.042 Å⁻¹ from the zone-boundary point k = (1, 0, 0), where time reversal makes them meet, and 41 meV lower than the band there. Near that point they part by 2αk, with a linear coefficient α of 1.97 eV Å along [0 1 0], 0.76 roughly along [2 0 3], and next to nothing at right angles to both. The spins circle round the point at right angles to k, in Rashba's pattern. Their component along any one axis makes up at most 74% of their squared length, with each direction of k weighted by its splitting squared. Rashba's pattern makes up 86% of the spins' squared length, with the same weights.", "The remaining notes are on the crystal's structure and ground state.", "The crystal lies 77 meV per atom above another structure of this formula, a measured one (COD 9011360) in space group Fm-3m."]}, "run_times": {"this_property": ["r²SCAN single point, 2 runs (6 atoms): 9 s (60 k-points) and 20 s (240 k-points) on 4 vCPUs (AMD EPYC).", "r²SCAN single point with band energies, 4 runs (6 atoms, 60 k-points): from 11 s (bands at 25 k-points) to 23 s (bands at 106 k-points) on 4 vCPUs (AMD EPYC), summing to 62 s.", "r²SCAN+SOC single point with band energies (6 atoms, 60 k-points, with a search for the band edges over many further k-points): 23 s on 16 vCPUs (AMD EPYC).", "Together these used 12 vCPU-minutes."]}}